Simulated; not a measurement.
{"formula": "HgCd2Te3", "space_group": "Cc", "property": "Seebeck coefficient against doping and temperature", "of": {"carriers": "electrons"}, "method": {"name": "Boltzmann equation at a constant relaxation time, on r²SCAN's bands with spin–orbit coupling and without rVV10", "program": "The DFT code and BoltzTraP2 26.3.1", "known_error": "In our tests on 18 doped crystals with gaps under 1 eV in r²SCAN, it missed 76 measured coefficients by 24 μV/K in the median, and nine in ten by under 100."}, "notes": ["BoltzTraP2 interpolated the bands from 331 k-points that symmetry leaves distinct, and misses further points near the edges by about 1 meV.", "The undoped values hang on the gap, and the coefficient above all on the assumption that electrons and holes have the same relaxation time. At 300 K they hold only for a perfect crystal, since a real one's defects can outnumber so few carriers.", "Each mass is that of one parabolic band with as many electrons and the same conductivity or Seebeck coefficient. Those are of the electrons alone, and count the undoped crystal's own among them.", "The values without an axis are for grains of all orientations side by side. In so low a symmetry the axes are the conductivity's principal ones, which are found anew at each doping and temperature.", "While one sign of carrier conducts, the coefficient depends on how the relaxation time changes with energy, and not on its length. The second set of values has scattering in proportion to the density of states, which in doped crystals missed measurements by more, nearly always falling short, and sometimes had the wrong sign.", "The highest power factor is sought among the dopings of 10¹⁷ to 10²¹ per cm³ that give the coefficient the carriers' own sign, and leave the Fermi level within 0.5 eV of the gap.", "Doping only moves the Fermi level in the static crystal's bands, which is crude at 10²¹ per cm³. Phonon drag and polarons are left out, and whether the crystal can be so doped or so heated isn't calculated.", "The remaining notes are on the crystal's structure and ground state.", "The ground state's two gaps alone don't show whether spin–orbit coupling has inverted the bands.", "Without spin–orbit coupling, a narrow gap in r²SCAN+rVV10 of a compound of Sb, Te, Hg or Tl can be too wide as well as too narrow.", "With spin–orbit coupling a gap in r²SCAN+rVV10 is usually too narrow, unless the bands are inverted, so it needn't be nearer the real one than the gap without."], "caution": "Some of these results are doubtful; see the notes after them.", "values": {"net_doping_per_cm3": [1e+18, 1e+19, 1e+20, 1e+21], "seebeck_coefficient_microvolt_per_K": {"300 K": [-131, -44, null, null], "600 K": [-216, -88, null, null], "900 K": [-194, -128, null, null]}, "seebeck_coefficient_with_scattering_by_density_of_states_microvolt_per_K": {"300 K": [-75, -7, null, null], "600 K": [-144, -24, null, null], "900 K": [-159, -48, null, null]}, "seebeck_coefficient_by_axis_microvolt_per_K": {"best conducting": {"300 K": [-132, -44, null, null], "600 K": [-216, -88, null, null], "900 K": [-194, -129, null, null]}, "second": {"300 K": [-131, -44, null, null], "600 K": [-215, -88, null, null], "900 K": [-193, -128, null, null]}, "third": {"300 K": [-131, -44, null, null], "600 K": [-215, -88, null, null], "900 K": [-194, -128, null, null]}}, "conductivity_over_relaxation_time_1e18_per_ohm_m_s": {"300 K": [0.45, 2.9, null, null], "600 K": [0.39, 2.7, null, null], "900 K": [0.56, 2.5, null, null]}, "conductivity_over_relaxation_time_by_axis_1e18_per_ohm_m_s": {"best conducting": {"300 K": [0.46, 2.9, null, null], "600 K": [0.4, 2.8, null, null], "900 K": [0.56, 2.6, null, null]}, "second": {"300 K": [0.45, 2.9, null, null], "600 K": [0.39, 2.7, null, null], "900 K": [0.55, 2.5, null, null]}, "third": {"300 K": [0.45, 2.9, null, null], "600 K": [0.39, 2.7, null, null], "900 K": [0.55, 2.5, null, null]}}, "undoped_seebeck_coefficient_microvolt_per_K": {"300 K": -507, "600 K": -247, "900 K": -164}, "undoped_seebeck_coefficient_with_scattering_by_density_of_states_microvolt_per_K": {"300 K": -607, "600 K": -290, "900 K": -190}, "undoped_seebeck_coefficient_by_axis_microvolt_per_K": {"best conducting": {"300 K": -506, "600 K": -247, "900 K": -165}, "second": {"300 K": -506, "600 K": -246, "900 K": -163}, "third": {"300 K": -508, "600 K": -247, "900 K": -164}}, "undoped_conductivity_over_relaxation_time_1e18_per_ohm_m_s": {"300 K": 0.00068, "600 K": 0.072, "900 K": 0.4}, "undoped_conductivity_over_relaxation_time_by_axis_1e18_per_ohm_m_s": {"best conducting": {"300 K": 0.00069, "600 K": 0.072, "900 K": 0.41}, "second": {"300 K": 0.00068, "600 K": 0.071, "900 K": 0.4}, "third": {"300 K": 0.00068, "600 K": 0.071, "900 K": 0.4}}, "undoped_carriers_of_each_sign_per_cm3": {"300 K": 1200000000000000.0, "600 K": 1.6e+17, "900 K": 1.1e+18}, "fermi_level_above_the_conduction_band_bottom_eV": {"300 K": [0.06, 0.24, null, null], "600 K": [0.02, 0.23, null, null], "900 K": [0.0, 0.2, null, null]}, "conductivity_mass_in_electron_masses": {"300 K": [0.062, 0.097, null, null], "600 K": [0.074, 0.1, null, null], "900 K": [0.089, 0.11, null, null]}, "seebeck_mass_in_electron_masses": {"300 K": [0.051, 0.069, null, null], "600 K": [0.057, 0.072, null, null], "900 K": [0.065, 0.077, null, null]}, "highest_power_factor_over_relaxation_time_1e10_W_per_m_K2_s": {"300 K": 0.78, "600 K": 2.2, "900 K": 4.2}, "doping_at_that_power_factor_per_cm3": {"300 K": 1e+18, "600 K": 4e+18, "900 K": 1e+19}, "seebeck_coefficient_at_that_power_factor_microvolt_per_K": {"300 K": -134, "600 K": -124, "900 K": -111}, "gap_of_these_bands_eV": 0.38}, "structure": {"cell": {"a": 7.985, "b": 13.828, "c": 7.989, "beta": 109.52}, "sites": [["Hg", "4a", 0, 0.0832, 0], ["Cd", "4a", -0.0007, 0.4168, 0.0005], ["Cd", "4a", 0.0005, 0.25, 0.5005], ["Te", "4a", 0.3751, 0.2497, 0.6261], ["Te", "4a", 0.3744, 0.4164, 0.1247], ["Te", "4a", 0.3759, 0.0835, 0.126]], "relaxed_in": "r²SCAN+rVV10", "starting_structure": "a calculated one from the Alexandria database"}, "ground_state": {"method": "r²SCAN+rVV10", "program": "dft", "energy_above_hull_meV_per_atom": 4, "magnetic_order": "none"}, "notes_on_the_results": {"notes": ["The undoped crystal's own electrons and holes change the coefficient by 10 μV/K or more up to 10¹⁸ per cm³ at 900 K, and the second set's often at heavier doping and lower temperature too. Those values hang on the gap, and on giving electrons and holes the same relaxation time. r²SCAN usually makes a gap too narrow. HSE06 gives these bands a gap of 0.72 eV.", "The bands have a gap of 0.38 eV, against a gap of 0.64 eV without spin–orbit coupling.", "Within 0.3 eV of their bottom, the conduction bands have minima at Γ (one valley).", "A null Seebeck coefficient at one doping is where the Fermi level would lie over 0.5 eV beyond the gap, which wasn't calculated."]}, "run_times": {"this_property": ["r²SCAN single point, 2 runs (12 atoms): 14 s (3×3×3 k-mesh) and 47 s (96 k-points) on 4 vCPUs (Intel Xeon 6975P-C).", "r²SCAN single point with band energies, 2 runs (12 atoms, 63 k-points): 19 s (bands at 5 k-points) and 47 s (bands at 84 k-points) on 4 vCPUs (AMD EPYC 9R45).", "r²SCAN+SOC single point with band energies, 4 runs (12 atoms, 60 k-points): from 53 s (bands at 32 k-points) to 3.8 min (bands at 190 k-points) on 16 vCPUs (AMD EPYC), summing to 7.8 min.", "BoltzTraP2, band interpolation and Boltzmann transport (12 atoms, 12 bands, 331 irreducible k-points): 10 s on 4 vCPUs (AMD EPYC).", "BoltzTraP2, band interpolation and search for valleys (12 atoms, 12 bands, 331 irreducible k-points): 8 s on 4 vCPUs (AMD EPYC).", "Together these used 2.2 vCPU-hours."]}}